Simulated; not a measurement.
{"subject": "Diffusion of one Ru adatom on Pd(100)", "series": ["Adatoms on Pd(100), in which the adatom changes", "Ru adatoms on metals' fcc (100) faces, in which the substrate's metal changes"], "substrate": "The cell has Pd₈₀ and one adatom, in 10.96 × 10.96 Å at 90°, and is 23.2 Å high. It was cut from the fcc crystal (a = 3.875 Å in PBEsol), with close-packed rows along x, and its lowest 32 atoms are held. The clean slab was relaxed in each semilocal method, also from one random shake, which found nothing lower by over 0.02 eV. No other reconstruction was tried, whatever the real face does.", "method": {"PBEsol": "Plane-wave PAW in the DFT code, with a cutoff of 420 eV (the middle of a smooth one), 3 × 3 k-points centred on Γ, Gaussian smearing of 0.15 eV extrapolated to zero, and a dipole correction. Spin is collinear, with a free moment. Each site and saddle is converged to 0.03 eV/Å on DFT's own forces, and each saddle's DFT curvature along its path is negative or nearly zero, unless a doubt says otherwise. Forces had an SCF tolerance of 1e-6 eV an atom, which is looser than the default. Each energy had the default, and the program's search for lower electronic states. In a magnetic slab that search keeps the order of the slab's moments.", "r²SCAN+rVV10": "Converged in the same way at its own lattice constant (+0.4%), with a cutoff of 450 eV. Its points began at PBEsol's, and it had no search of its own for other sites or paths.", "RPBE": "Converged in the same way at its own lattice constant (+2.7%), with a cutoff of 420 eV. Its points began at PBEsol's, and it had no search of its own for other sites or paths.", "search": "The learned potential PET-MAD-S v1.6.0 and then PET-OMat-S v1.0.0, corrected to this case's 15 PBEsol points, proposed the structures. From 5 unlike places it found 1 site and traced 1 path between sites, and 2 exchanges with one surface atom, of which DFT followed the lowest if it came within about 0.6 eV of the hops. Every energy here is DFT's, but which sites a saddle joins, and the stability of each point in other directions, rest on that corrected potential.", "left_out": "The energies have no zero-point or thermal part, and no spin–orbit coupling. The cell is neutral, and the surface has no defects but those named."}, "known_errors": ["Against 87 measured barriers on flat faces, mostly of metals, r²SCAN+rVV10's median error is 26% (0.08 eV), more often too high than too low, which misses our mark of 20%. Between cases that share an adatom or a substrate and differ by over 0.1 eV, it has the right order in 169 of 186 pairs, with a mean error of 47% of the mean difference. The measurements have errors too, and those of different laboratories sometimes differ severalfold. On the 67 that all three have, the median errors are 25% in r²SCAN+rVV10, 26% in PBEsol and 19% in RPBE.", "Against 26 measured adsorption energies of metal atoms, nearly all on metals, r²SCAN+rVV10's median error is 26% (0.53 eV; always guessing the measured median gives 15%), and it binds too strongly in 21. That misses our mark of 10%.", "A harder search from other starts, begun on another potential, was made for 24 random cases of this sort. It changed none of 31 barriers by over 0.03 eV, and 2 more had a value in only one of the searches. Rearranged structures are only met by chance, and it met one over 0.1 eV below the usual search's lowest in 1 of those cases. In one its lowest site was 1.6 eV (20%) higher.", "In 15 random cases on flat metals, two more layers with a finer k-mesh and more vacuum changed barriers by a mean of 0.01 eV (2% of their mean size) and at most 0.03 eV, and adsorption energies by a mean of 0.04 eV (1% or less of their mean size) and at most 0.14 eV. In 1 case the larger cell gave no barrier. In one more the two cells' lowest sites were unlike structures, 2.8 eV apart.", "In 11 random cases on flat metals, a wider cell changed barriers by a mean of 0.01 eV (3% of their mean size) and at most 0.07 eV, and adsorption energies by a mean of 0.04 eV (1% of their mean size) and at most 0.11 eV. In one more the two cells' lowest sites were unlike structures, 1.1 eV apart."], "meanings": "An adsorption energy is from the clean slab and the free atom, and is negative where the atom binds. A barrier for hopping is the highest saddle on the lowest route that was found from the adatom's lowest site to a copy of it, less that site's energy. A structure counts as rearranged, and not as a site, if an atom of the slab has left its place, or if the adatom lies over 2 Å below where it would touch the slab from above (by covalent radii). In an exchange the adatom takes a surface atom's place, and that atom becomes the adatom. Its barrier also counts from the lowest site.", "doubts": ["Some of these results are doubtful; see the notes after them."], "energies_eV": {"barrier for hopping, in the easiest direction": {"PBEsol": 1.212, "r²SCAN+rVV10": 1.143, "RPBE": 1.024}, "barrier for exchange with a surface atom": {"PBEsol": 0.489, "r²SCAN+rVV10": 0.735, "RPBE": 0.491}, "adsorption energy": {"PBEsol": -5.563, "r²SCAN+rVV10": -4.987, "RPBE": -4.157}}, "agreement_between_methods": ["The barrier for hopping spans 0.188 eV among these 3 methods, or 17% of their mean size.", "The adsorption energy spans 1.406 eV among these 3 methods, or 29% of their mean size.", "Of the easiest hop and exchange, exchange is lower in PBEsol, r²SCAN+rVV10 and RPBE.", "They agree on the sign of each energy that more than one of them gives."], "rates_per_second": {"about": "At 25, 100, 250 and 400 °C, for crossing one copy of that saddle from the site that its barrier counts from, by transition-state theory with no tunnelling or recrossing. Every method takes PBEsol's prefactors, which treat the adatom alone, on a held slab, as a quantum harmonic oscillator. The prefactors haven't been checked against measurements, and an error of 0.1 eV in a barrier changes a rate 49-fold at 25 °C and 5.6-fold at 400 °C.", "hopping, in the easiest direction": {"prefactor": "3.3e12, 3.3e12, 3.3e12, 3.3e12 (from vibrations of 4.2, 4.2 and 4.7 THz at the site, and 4.7 and 5.4 THz across the saddle)", "PBEsol": "1.1e-8, 1.4e-4, 6.9e0, 2.7e3", "r²SCAN+rVV10": "1.6e-7, 1.2e-3, 3.2e1, 9.0e3", "RPBE": "1.6e-5, 4.8e-2, 4.5e2, 7.0e4", "fastest_over_slowest": "1.5e3, 3.5e2, 65, 26"}, "exchange with a surface atom": {"prefactor": "3.3e12, 3.3e12, 3.3e12, 3.3e12 (assumed to be that for hopping in the easiest direction, so these rates may be tenfold off or more)", "PBEsol": "1.8e4, 8.1e5, 6.3e7, 7.1e8", "r²SCAN+rVV10": "1.2e0, 3.9e2, 2.7e5, 1.0e7", "RPBE": "1.6e4, 7.6e5, 6.1e7, 6.9e8", "fastest_over_slowest": "1.4e4, 2.1e3, 2.3e2, 69"}}, "routes_in_PBEsol": {"barrier for hopping, in the easiest direction": "Routes of this height span the whole plane. On the corrected potential one of them has 1 move, of 2.7 Å, and advances by (0.0, 2.7) Å.", "barrier for exchange with a surface atom": "On the corrected potential the Pd atom that is pushed out ends 3.6 Å from where the adatom was."}, "sites_and_saddles_in_PBEsol": {"lowest site": {"place": "a fourfold hollow", "nearest_neighbours_A": "4 Pd at 2.47", "height_over_the_clean_slab's_outermost_atom_A": 1.46, "most_displaced_atom_of_the_slab": "Pd, by 0.12 Å", "adatom's_Bader_charge_e": 0.33, "adatom's_Hirshfeld_moment_muB": 2.47, "cell's_moment_muB": 5.93, "change_in_the_work_function_eV": -0.29, "atoms_around_the_adatom_A": "Ru 0.00 0.00 0.00; Pd -1.44 -1.44 -1.40; Pd 1.44 -1.44 -1.40; Pd -1.44 1.44 -1.40; Pd 1.44 1.44 -1.40; Pd 0.00 0.00 -3.31"}, "saddle of the hop": {"energy_over_the_lowest_site_eV": 1.212, "place": "a bridge", "nearest_neighbours_A": "2 Pd at 2.35", "height_over_the_clean_slab's_outermost_atom_A": 1.69, "most_displaced_atom_of_the_slab": "Pd, by 0.21 Å", "adatom's_Bader_charge_e": 0.32, "adatom's_Hirshfeld_moment_muB": 2.69, "cell's_moment_muB": 6.07, "change_in_the_work_function_eV": -0.4, "adatom's_rough_share_of_the_motion_along_the_path": 0.92, "atoms_around_the_adatom_A": "Ru 0.00 0.00 0.00; Pd -1.57 0.00 -1.74; Pd 1.57 0.00 -1.74; Pd -1.37 2.71 -1.63; Pd -1.37 -2.71 -1.63; Pd 1.37 -2.71 -1.63; Pd 1.37 2.71 -1.63; Pd 0.00 1.36 -3.56; Pd 0.00 -1.36 -3.56"}, "saddle of the exchange": {"energy_over_the_lowest_site_eV": 0.489, "nearest_neighbours_A": "1 Pd at 2.32, 2 Pd at 2.38, 2 Pd at 2.60", "height_over_the_clean_slab's_outermost_atom_A": 0.72, "most_displaced_atom_of_the_slab": "Pd, by 1.24 Å, with its neighbours 1 Ru at 2.32, 2 Pd at 2.48 Å", "adatom's_Bader_charge_e": 0.33, "adatom's_Hirshfeld_moment_muB": 1.7, "cell's_moment_muB": 3.24, "change_in_the_work_function_eV": -0.03, "adatom's_rough_share_of_the_motion_along_the_path": 0.42, "atoms_around_the_adatom_A": "Ru 0.00 0.00 0.00; Pd -1.64 -1.64 0.02; Pd -1.10 2.00 -0.67; Pd 2.00 -1.10 -0.67; Pd 0.39 0.39 -2.54; Pd 1.78 1.78 -0.63; Pd -2.30 0.42 -2.52; Pd 0.42 -2.30 -2.52; Pd -0.84 -3.88 -0.72; Pd -3.88 -0.84 -0.72; Pd 0.42 3.15 -2.63; Pd 3.15 0.42 -2.63; Pd -2.29 -2.29 -2.56"}, "end of the exchange": {"nearest_neighbours_A": "1 Pd at 2.48, 1 Pd at 2.58, 3 Pd at 2.61, 2 Pd at 2.64, 1 Pd at 2.77, 1 Pd at 2.78", "height_over_the_clean_slab's_outermost_atom_A": -0.18, "most_displaced_atom_of_the_slab": "Pd, by 2.36 Å, with its neighbours 1 Ru at 2.48, 2 Pd at 2.61, 1 Pd at 2.69 Å", "place": "in the place of the atom that it pushed out", "adatom's_Bader_charge_e": 0.34, "adatom's_Hirshfeld_moment_muB": 1.02, "cell's_moment_muB": 2.25, "change_in_the_work_function_eV": -0.21, "atoms_around_the_adatom_A": "Ru 0.00 0.00 0.00; Pd -1.19 1.20 1.82; Pd -1.37 1.37 -1.71; Pd 1.37 -1.37 -1.75; Pd -1.36 -1.38 -1.75; Pd 1.38 1.37 -1.75; Pd 0.01 -2.63 0.20; Pd 2.63 -0.01 0.20; Pd -2.77 -0.08 0.18; Pd 0.09 2.77 0.18; Pd 0.00 0.00 -3.68; Pd -2.73 2.73 0.23; Pd 2.75 -2.75 0.20; Pd -2.74 -2.77 0.19; Pd 2.77 2.74 0.19"}}, "clean_surface": {"work_function_eV": {"PBEsol": 5.24, "r²SCAN+rVV10": 5.14, "RPBE": 4.89}, "top_layer's_d_band_centre_from_the_Fermi_level_eV": {"PBEsol": {"Pd": -1.73}}, "largest_Hirshfeld_moment_of_an_atom_muB": {"PBEsol": 0.0, "r²SCAN+rVV10": 0.47, "RPBE": 0.32}}, "free_atom": {"moment_muB": {"PBEsol": 4.0, "r²SCAN+rVV10": 4.0, "RPBE": 4.0}}, "notes_on_the_results": {"doubts": ["The clean slab is magnetic in r²SCAN+rVV10 (up to 0.47 μB on an atom) and RPBE (up to 0.32 μB on an atom), but not in PBEsol. That magnetism may be an error of the functional, which its values then carry."]}, "run_times": ["r²SCAN+rVV10 relaxation of a bulk metal in the DFT code (1 atoms): 9 s on 8 vCPUs (AMD EPYC).", "r²SCAN+rVV10 relaxation of a clean slab (80 atoms): 1,175 s on 16 vCPUs (AMD EPYC).", "PBEsol relaxation of a bulk metal in the DFT code (1 atoms): 7 s on 8 vCPUs (AMD EPYC).", "PBEsol relaxation of a clean slab, 2 runs (80 atoms): 53 to 284 s each on 16 vCPUs (AMD EPYC).", "search for sites and paths on the learned potential PET-MAD-S v1.6.0 (81 atoms): 325 s on 8 vCPUs (AMD EPYC).", "PBEsol single points that steer the search in the DFT code, 3 runs (81 atoms): 159 to 965 s each on 16 vCPUs (AMD EPYC, Intel Xeon).", "search for sites and paths on the learned potential PET-OMat-S v1.0.0, corrected to the DFT points so far, 2 runs (81 atoms): 165 to 170 s each on 8 vCPUs (AMD EPYC).", "PBEsol points that settle a minimum, and its search for lower states, in the DFT code, 2 runs (81 atoms): 344 to 385 s each on 16 vCPUs (AMD EPYC).", "PBEsol points that settle a saddle, and its search for lower states, in the DFT code, 2 runs (81 atoms): 653 to 762 s each on 16 vCPUs (AMD EPYC, Intel Xeon).", "PBEsol single point of a clean slab, with the search for lower states, in the DFT code (80 atoms): 264 s on 16 vCPUs (AMD EPYC).", "PBEsol states of a free atom in the DFT code (1 atoms): 14 s on 8 vCPUs (AMD EPYC).", "PBEsol single points for the adatom's vibrations in the DFT code, 2 runs (81 atoms): 919 to 1,037 s each on 16 vCPUs (AMD EPYC, Intel Xeon).", "r²SCAN+rVV10 single point of a clean slab, with the search for lower states, in the DFT code (80 atoms): 378 s on 16 vCPUs (AMD EPYC).", "r²SCAN+rVV10 states of a free atom in the DFT code (1 atoms): 40 s on 8 vCPUs (AMD EPYC).", "r²SCAN+rVV10 points that settle a minimum, and its search for lower states, in the DFT code (81 atoms): 633 s on 16 vCPUs (AMD EPYC).", "r²SCAN+rVV10 points that settle a saddle, and its search for lower states, in the DFT code, 2 runs (81 atoms): 813 to 1,475 s each on 16 vCPUs (AMD EPYC, Intel Xeon).", "RPBE relaxation of a bulk metal in the DFT code (1 atoms): 12 s on 8 vCPUs (AMD EPYC).", "RPBE relaxation of a clean slab, 2 runs (80 atoms): 61 to 484 s each on 16 vCPUs (AMD EPYC).", "RPBE single point of a clean slab, with the search for lower states, in the DFT code (80 atoms): 442 s on 16 vCPUs (AMD EPYC).", "RPBE states of a free atom in the DFT code (1 atoms): 16 s on 8 vCPUs (AMD EPYC).", "RPBE points that settle a minimum, and its search for lower states, in the DFT code (81 atoms): 910 s on 16 vCPUs (Intel Xeon).", "RPBE points that settle a saddle, and its search for lower states, in the DFT code, 2 runs (81 atoms): 1,160 to 1,222 s each on 16 vCPUs (AMD EPYC, Intel Xeon)."]}